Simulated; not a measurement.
{"formula": "NiTi3Te6", "space_group": "R-3", "property": "Bader charges", "method": {"name": "r²SCAN, with Bader's analysis of the density", "program": "our DFT code", "known_error": "In our tests on over 100 crystals, our DFT code's and VASP's mean charges of an element differed by 0.01 e in the median, and by about 0.3 e at most, in perchlorates, where our DFT code's match a calculation with all the electrons."}, "notes": ["A Bader charge is not an oxidation state: in a salt it's usually smaller, and in an alloy it also counts how the atoms share the space.", "Our own script averages the atoms' charges, and gives any maximum of the density on a bond between two like atoms of a non-metal or metalloid to those atoms.", "Electrons between the atoms, as in an electride, count as an atom's unless the density has a maximum there.", "The values leave out spin–orbit coupling.", "The remaining notes are on the crystal's structure and ground state.", "r²SCAN can give a metal moments that are too large, or that the real one lacks, and can choose the wrong order."], "values": {"mean_charges_e": {"Ni": 0.27, "Ti": 1.45, "Te": -0.77}, "mean_basin_volumes_Å3": {"Ni": 13.0, "Ti": 11.2, "Te": 33.2}}, "structure": {"cell": {"a": 6.663, "c": 19.194}, "sites": [["Ni", "3a", 0, 0, 0], ["Ti", "3b", 0, 0, 0.5], ["Ti", "6c", 0, 0, 0.1657], ["Te", "18f", 0.0002, 0.3351, 0.9206]], "relaxed_in": "r²SCAN", "starting_structure": "a calculated one from the Open Quantum Materials Database"}, "ground_state": {"method": "r²SCAN", "program": "our DFT code", "energy_above_hull_meV_per_atom": 63, "magnetic_order": "ferrimagnetic"}, "run_times": {"this_property": ["Our DFT code, r²SCAN single point with Bader charges (10 atoms, 432 k-points, spin-polarised): 54 s on 16 vCPUs (AMD EPYC)."]}}